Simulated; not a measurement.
{"material": "amorphous SiO₂/largely crystalline HfO₂ with an oxide layer of 50% Ca and 50% Pb", "family": "dipole layers between amorphous silica and largely crystalline hafnia", "design": {"dopant": "Ca", "codopant": "Pb", "share": 50}, "added_cations_1e14_per_cm2": {"Ca": 3.63, "Pb": 3.63}, "method": "Learned potentials made this structure. NEP89 quenched the two films, and PET-MAD relaxed them, and then, with every mass set to 25 u, melted the middle of the stack at 5000 K, held it at 3200 K for 4.5 ps, cooled it to 1400 K in 9 ps and then to 100 K, and relaxed it. r²SCAN at 500 eV (PAW, Γ point, dipole correction) then relaxed it for up to 12 steps, towards 0.12 eV/Å. Atoms tagged 0 stayed where the potentials put them, and those tagged 2 moved as one body. The undoped stacks' and crystalline oxides' values were calculated beforehand in the DFT code, with the same PAW files. A threshold shift is the vacuum step of a blank, which is the same stack with a layer of HfO₂, less this stack's.", "check_against_measurements": "This method missed its check: for six elements, differences between mean shifts were 0.32 V off, where 0.25 was allowed and predicting no change gives 0.44. That supports a large change's direction, and not its size. The other quantities are unchecked. No measured shift was compared for Ca. No measured shift was compared for Pb.", "limits": "There is no silicon channel, gate metal or fixed charge, and the layer was put at the interface by hand. The potentials have no explicit long-range electrostatics. PET-MAD's energies favour large dipoles more than r²SCAN's do, so it probably exaggerates differences between layers. The slab's free faces can set its gap. The melt's height is fixed by an assumed volume for each oxide, which the added thickness mostly repeats.", "note": "This is one small glass. Its step scatters from glass to glass by 0.6 to 1.2 V, depending on the layer, so only the mean of many is a prediction. A state's shares are as the DFT code divides it among the atoms, and another division would give other shares.", "zero_of_the_shifts": "The blank only adds HfO₂ to HfO₂, which should shift nothing, yet its vacuum step lies 0.26 ± 0.05 V from that of the stack with no layer, for an unknown cause. So the zero of these shifts is unsure by about that much, and those from the blank were mostly more negative than the measured ones.", "threshold_shift_of_all_cells_V": {"mean": -0.841, "standard_error": 0.073, "cells": 128, "mean_from_the_stack_with_no_layer": -0.576}, "r2SCAN": {"vacuum_step_hafnia_less_silica_eV": -1.331, "slab_gap_eV": 3.629, "highest_filled_state_shares": {"O": 0.77, "Si": 0.02, "Hf": 0.02, "Pb": 0.18, "Ca": 0.01}, "lowest_empty_state_shares": {"O": 0.4, "Si": 0.02, "Hf": 0.03, "Pb": 0.54, "Ca": 0.01}, "threshold_shift_V": -0.349, "largest_force_left_eV_per_angstrom": 0.054, "dopants": {"Ca": {"effective_coordination_number": 4.18, "oxygen_bond_angstrom": 2.279, "share_of_its_oxygens_on_Si": 0.57, "share_of_its_oxygens_on_Hf": 0.43}, "Pb": {"effective_coordination_number": 3.14, "oxygen_bond_angstrom": 2.344, "share_of_its_oxygens_on_Si": 0.54, "share_of_its_oxygens_on_Hf": 0.46}}, "Si_O_Si_bridges": 44, "oxygens_on_one_Si": 8, "O_O_bonds": 0}, "structure_from_the_learned_potentials": {"cell_angstrom": [10.5, 10.5, 29.0], "elements": "O O Si O O Si O Si Si O O O Si O O O O O O O O O O Si O O O O O Si Si O Si Si O O O O Si O O O O Si Si O Si Si Si O O Si Si O Si O O O Si O O O Si O Si O O Si O O O Si O O Hf O O O Hf O Hf O O O O O O Hf O O Hf O O O O O Hf O Hf O Hf O Hf O Hf Hf O Hf Hf Hf O Hf O O Hf O O Hf O Hf O Hf O O O O O O O O Hf Hf O Hf O O O O Hf O Hf O O O Pb O O Ca Pb Ca Pb O O O Pb Ca O Ca O O", "tags": "1011100100000111101111000110011001011110001000101000001011010010000110101212212112111221121111211222112222122221212121221122122111121112222112121111111111111111", "positions_angstrom": [[5.117, 8.967, 13.304], [4.267, 9.809, 8.833], [2.859, 1.17, 11.918], [0.976, 1.234, 14.717], [1.684, 2.197, 12.354], [1.011, 0.326, 6.786], [6.202, 9.382, 6.912], [8.517, 0.356, 12.058], [4.406, 6.244, 7.254], [1.91, 1.123, 5.684], [3.037, 5.492, 7.645], [6.726, 3.792, 5.225], [10.164, 8.204, 6.673], [1.167, 6.483, 9.926], [9.981, 0.892, 12.398], [2.56, 10.185, 12.593], [8.737, 3.886, 11.377], [7.624, 4.59, 7.643], [2.162, 8.973, 10.359], [7.048, 7.562, 14.179], [4.26, 1.688, 12.475], [2.881, 0.956, 10.296], [8.337, 10.475, 7.903], [10.288, 6.881, 9.214], [7.386, 8.302, 8.951], [1.799, 3.977, 9.375], [8.577, 9.745, 10.852], [5.408, 3.419, 7.506], [9.9, 5.67, 8.208], [1.899, 8.769, 11.985], [6.011, 7.682, 12.945], [10.489, 1.35, 7.491], [3.357, 1.663, 6.211], [1.681, 5.08, 10.562], [8.288, 2.269, 6.571], [0.622, 4.744, 11.735], [3.166, 5.297, 11.163], [3.017, 5.186, 13.799], [8.003, 8.276, 10.446], [9.252, 4.658, 5.721], [2.946, 2.609, 7.492], [0.332, 9.541, 6.06], [5.129, 6.336, 12.682], [2.288, 4.052, 7.82], [7.985, 3.82, 6.253], [8.599, 2.178, 9.207], [7.882, 2.875, 10.479], [4.647, 9.438, 7.292], [2.744, 10.119, 9.383], [0.233, 6.815, 6.038], [1.908, 10.267, 8.01], [6.268, 4.406, 8.496], [8.918, 1.454, 7.809], [4.84, 5.424, 5.888], [9.748, 4.457, 12.547], [10.433, 8.205, 8.287], [2.801, 7.523, 12.523], [6.576, 3.699, 9.921], [7.622, 9.087, 7.566], [9.17, 7.152, 10.378], [4.16, 0.255, 6.439], [5.475, 5.844, 8.463], [0.432, 1.823, 13.337], [4.175, 7.852, 7.045], [10.364, 5.351, 6.676], [8.543, 8.26, 6.513], [1.026, 4.237, 6.819], [3.52, 6.062, 12.558], [6.853, 7.945, 11.53], [4.233, 2.712, 5.295], [7.521, 1.577, 11.432], [5.255, 3.833, 5.91], [9.363, 7.433, 16.06], [6.712, 0.682, 23.715], [6.744, 2.414, 19.681], [6.716, 4.181, 23.725], [1.461, 0.679, 23.716], [8.055, 0.898, 19.525], [2.757, 9.422, 23.346], [8.902, 3.865, 16.635], [6.891, 5.76, 19.642], [9.482, 2.429, 21.956], [5.536, 0.678, 20.091], [0.533, 5.866, 17.985], [5.608, 2.417, 18.047], [9.154, 7.681, 23.768], [6.76, 5.928, 21.763], [4.26, 4.151, 18.192], [2.839, 4.168, 19.746], [6.757, 9.431, 21.758], [1.816, 5.973, 19.637], [0.354, 0.563, 20.118], [3.004, 7.691, 19.903], [8.566, 9.041, 18.719], [6.762, 2.438, 21.761], [4.2, 4.283, 16.23], [9.688, 4.314, 18.378], [1.509, 5.925, 21.763], [2.759, 2.425, 23.349], [6.713, 7.682, 23.717], [6.887, 9.594, 19.619], [8.531, 6.22, 18.602], [8.009, 9.428, 23.342], [4.229, 9.424, 21.956], [0.095, 0.679, 22.242], [8.01, 2.427, 23.346], [5.738, 9.558, 18.0], [8.009, 5.928, 23.348], [2.758, 5.923, 23.351], [0.094, 7.678, 22.242], [3.902, 7.675, 23.773], [4.202, 0.726, 18.141], [3.907, 4.174, 23.775], [5.558, 4.158, 20.114], [5.343, 7.676, 22.246], [0.403, 7.668, 19.997], [4.232, 5.926, 21.963], [9.651, 0.475, 18.33], [1.461, 7.675, 23.718], [0.098, 4.179, 22.246], [2.999, 2.415, 17.962], [1.798, 9.397, 19.63], [9.154, 0.676, 23.767], [9.481, 9.429, 21.95], [3.162, 6.03, 18.041], [3.902, 0.67, 23.769], [1.512, 2.435, 21.762], [3.157, 9.401, 18.062], [0.356, 4.244, 20.128], [2.849, 0.698, 19.77], [4.426, 7.711, 18.267], [5.348, 4.178, 22.25], [8.686, 0.689, 16.646], [1.69, 2.416, 19.601], [0.084, 2.384, 18.292], [4.234, 2.428, 21.962], [1.508, 9.426, 21.759], [9.157, 4.176, 23.769], [5.343, 0.676, 22.243], [0.517, 9.445, 17.928], [9.855, 7.644, 17.968], [1.465, 4.178, 23.724], [5.949, 7.703, 19.983], [9.482, 5.928, 21.959], [7.987, 2.267, 15.451], [9.157, 5.651, 13.428], [8.052, 3.939, 19.528], [3.082, 6.146, 15.781], [7.805, 5.786, 15.509], [5.844, 9.304, 15.503], [3.407, 2.918, 14.671], [7.694, 10.304, 13.297], [0.437, 8.608, 12.531], [4.115, 0.534, 16.066], [2.277, 9.939, 15.439], [9.288, 7.994, 13.764], [4.446, 7.773, 16.284], [5.69, 0.117, 12.021], [5.673, 5.846, 18.13], [10.052, 3.189, 13.582]]}, "structure_after_r2SCAN": {"cell_angstrom": [10.5, 10.5, 29.0], "elements": "O O Si O O Si O Si Si O O O Si O O O O O O O O O O Si O O O O O Si Si O Si Si O O O O Si O O O O Si Si O Si Si Si O O Si Si O Si O O O Si O O O Si O Si O O Si O O O Si O O Hf O O O Hf O Hf O O O O O O Hf O O Hf O O O O O Hf O Hf O Hf O Hf O Hf Hf O Hf Hf Hf O Hf O O Hf O O Hf O Hf O Hf O O O O O O O O Hf Hf O Hf O O O O Hf O Hf O O O Pb O O Ca Pb Ca Pb O O O Pb Ca O Ca O O", "tags": "1011100100000111101111000110011001011110001000101000001011010010000110101212212112111221121111211222112222122221212121221122122111121112222112121111111111111111", "positions_angstrom": [[5.165, 8.979, 13.214], [4.267, 9.809, 8.833], [2.951, 1.159, 11.864], [1.02, 1.138, 14.62], [1.809, 2.209, 12.332], [1.011, 0.326, 6.786], [6.202, 9.382, 6.912], [8.62, 0.36, 12.0], [4.406, 6.244, 7.254], [1.91, 1.123, 5.684], [3.037, 5.492, 7.645], [6.726, 3.792, 5.225], [10.164, 8.204, 6.673], [1.176, 6.485, 9.901], [10.089, 0.927, 12.244], [2.633, 10.174, 12.535], [8.78, 3.896, 11.343], [7.624, 4.59, 7.643], [2.196, 8.949, 10.326], [7.089, 7.545, 14.091], [4.383, 1.63, 12.37], [2.872, 0.966, 10.248], [8.337, 10.475, 7.903], [10.288, 6.881, 9.214], [7.386, 8.302, 8.951], [1.789, 3.961, 9.363], [8.62, 9.764, 10.779], [5.408, 3.419, 7.506], [9.9, 5.67, 8.208], [1.948, 8.758, 11.947], [6.037, 7.674, 12.881], [10.489, 1.35, 7.491], [3.357, 1.663, 6.211], [1.707, 5.085, 10.526], [8.288, 2.269, 6.571], [0.68, 4.739, 11.717], [3.212, 5.329, 11.053], [3.081, 5.11, 13.671], [8.037, 8.29, 10.42], [9.252, 4.658, 5.721], [2.946, 2.609, 7.492], [0.332, 9.541, 6.06], [5.165, 6.34, 12.587], [2.288, 4.052, 7.82], [7.985, 3.82, 6.253], [8.599, 2.178, 9.207], [7.902, 2.884, 10.478], [4.647, 9.438, 7.292], [2.748, 10.116, 9.37], [0.233, 6.815, 6.038], [1.908, 10.267, 8.01], [6.268, 4.406, 8.496], [8.918, 1.454, 7.809], [4.84, 5.424, 5.888], [9.804, 4.437, 12.513], [10.433, 8.205, 8.287], [2.827, 7.504, 12.505], [6.588, 3.7, 9.921], [7.622, 9.087, 7.566], [9.183, 7.148, 10.38], [4.16, 0.255, 6.439], [5.475, 5.844, 8.463], [0.528, 1.799, 13.257], [4.175, 7.852, 7.045], [10.364, 5.351, 6.676], [8.543, 8.26, 6.513], [1.026, 4.237, 6.819], [3.562, 6.042, 12.472], [6.875, 7.982, 11.481], [4.233, 2.712, 5.295], [7.578, 1.581, 11.438], [5.255, 3.833, 5.91], [9.428, 7.39, 15.887], [6.909, 0.621, 23.456], [6.938, 2.352, 19.423], [6.912, 4.12, 23.466], [1.658, 0.618, 23.456], [8.238, 0.841, 19.267], [2.953, 9.361, 23.087], [9.084, 3.858, 16.362], [7.091, 5.694, 19.389], [9.679, 2.368, 21.697], [5.718, 0.621, 19.832], [0.745, 5.826, 17.702], [5.801, 2.357, 17.79], [9.35, 7.62, 23.508], [6.957, 5.867, 21.504], [4.461, 4.1, 17.977], [3.026, 4.108, 19.518], [6.954, 9.37, 21.499], [1.997, 5.916, 19.391], [0.535, 0.507, 19.852], [3.179, 7.642, 19.67], [8.759, 9.001, 18.481], [6.958, 2.377, 21.502], [4.401, 4.27, 16.017], [9.886, 4.269, 18.094], [1.706, 5.864, 21.504], [2.956, 2.364, 23.09], [6.91, 7.622, 23.457], [7.079, 9.541, 19.367], [8.754, 6.168, 18.416], [8.205, 9.367, 23.082], [4.426, 9.363, 21.697], [0.292, 0.618, 21.982], [8.206, 2.366, 23.086], [5.932, 9.509, 17.751], [8.206, 5.867, 23.089], [2.954, 5.862, 23.092], [0.291, 7.617, 21.983], [4.099, 7.614, 23.514], [4.385, 0.681, 17.924], [4.104, 4.113, 23.516], [5.749, 4.097, 19.856], [5.54, 7.615, 21.986], [0.585, 7.613, 19.747], [4.428, 5.865, 21.703], [9.828, 0.431, 18.063], [1.657, 7.614, 23.459], [0.294, 4.118, 21.987], [3.181, 2.375, 17.714], [1.973, 9.353, 19.379], [9.35, 0.615, 23.508], [9.677, 9.368, 21.691], [3.375, 5.964, 17.844], [4.098, 0.609, 23.51], [1.708, 2.374, 21.503], [3.35, 9.353, 17.844], [0.538, 4.197, 19.862], [3.03, 0.659, 19.531], [4.611, 7.659, 18.05], [5.545, 4.117, 21.99], [8.818, 0.703, 16.423], [1.865, 2.369, 19.342], [0.268, 2.337, 18.027], [4.43, 2.367, 21.703], [1.704, 9.365, 21.5], [9.354, 4.116, 23.51], [5.54, 0.615, 21.984], [0.703, 9.398, 17.655], [10.037, 7.598, 17.745], [1.661, 4.117, 23.465], [6.137, 7.644, 19.727], [9.678, 5.867, 21.7], [8.114, 2.264, 15.205], [9.206, 5.629, 13.381], [8.229, 3.865, 19.2], [3.167, 6.108, 15.614], [7.829, 5.751, 15.41], [5.988, 9.322, 15.358], [3.542, 2.83, 14.608], [7.849, 10.265, 13.254], [0.48, 8.637, 12.478], [4.27, 0.498, 15.854], [2.426, 9.862, 15.235], [9.318, 7.99, 13.676], [4.588, 7.717, 16.08], [5.798, 0.059, 11.889], [5.895, 5.789, 17.872], [10.13, 3.154, 13.524]]}, "run_times": ["melt and quench of 2 cells with the learned potential PET-MAD, 64 runs (160 atoms): 2,418 to 5,605 s each on 4 vCPUs (AMD EPYC, Intel Xeon).", "r²SCAN relaxation, 128 runs (160 atoms): 101 to 1,026 s each on 16 vCPUs (AMD EPYC, Intel Xeon).", "HSE06 single point, 4 runs (160 atoms): 413 to 654 s each on 16 vCPUs (AMD EPYC)."]}